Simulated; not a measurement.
{"formula": "KCd4AsP2", "space_group": "R-3m", "property": "relaxed structure and formation energy", "method": {"name": "r²SCAN+rVV10", "program": "dft"}, "notes": ["A learned potential took the relaxation's first steps, and DFT finished it. No distortion of lower symmetry was looked for, except any that an order of spins or orbitals brings, so the crystal may be unstable against one.", "The hull is built from a list of measured and predicted phases of these elements, in the same method. Most of those were relaxed by a learned potential and then loosely by DFT, which in a few left the potential's cell as it was.", "A label such as Cd1 counts that element's sites, in the structure's order.", "The formation energy is relative to bcc K, hcp Cd, grey As and black P (measured enthalpies usually start from red P or else from white P, which lies higher).", "Our list of phases has no other structure of this formula, so none was compared."], "caution": "Some of these results are doubtful; see the notes after them.", "structure": {"cell": {"a": 4.378, "c": 35.666}, "sites": [["K", "3a", 0, 0, 0], ["Cd", "6c", 0, 0, 0.2], ["Cd", "6c", 0, 0, 0.4076], ["As", "3b", 0, 0, 0.5], ["P", "6c", 0, 0, 0.2722]], "relaxed_in": "r²SCAN+rVV10", "before_relaxation": {"source": "a calculated one from the Open Quantum Materials Database", "space_group": "R-3m", "cell": {"a": 4.436, "c": 36.106}, "sites": [["K", "3a", 0, 0, 0], ["Cd", "6c", 0, 0, 0.1998], ["Cd", "6c", 0, 0, 0.4083], ["As", "3b", 0, 0, 0.5], ["P", "6c", 0, 0, 0.2718]]}}, "values": {"formation_energy_eV_per_atom": -0.31, "energy_above_hull_meV_per_atom": 0, "cohesive_energy_eV_per_atom": 2.36, "band_gap_eV": 0.28, "gap_is_direct": true, "least_direct_gap_eV": 0.28, "density_g_per_cm3": 5.26, "volume_Å3_per_atom": 24.67, "magnetic_order": "none", "dimensions_of_bonding": 3, "is_polar": false, "nearest_neighbours_Å": {"Cd–P": 2.57, "Cd–As": 2.79, "K–P": 3.34}, "neighbours": {"K": "6 P at 3.34 Å [KP₆ octahedron, angles 82 to 98°]", "Cd1": "1 P at 2.58 Å, 3 As at 2.79 Å and 3 Cd at 3.29 Å [CdPAs₃ tetrahedron, angles 103 to 115°]", "Cd2": "3 P at 2.57 Å, 3 Cd at 3.29 Å and 1 As at 3.30 Å [CdP₃As tetrahedron, uneven bonds, angles 100 to 117°]", "As": "8 Cd (6 at 2.79 and 2 at 3.30 Å)", "P": "4 Cd (3 at 2.57 and 1 at 2.58 Å) and 3 K at 3.34 Å"}, "shortest_distances_of_other_pairs_Å": {"K–Cd": 3.66}, "lowest_mixture_of_other_formulas": [{"formula": "KCd4P3", "space_group": "R-3m", "share_of_atoms": 0.667, "formation_energy_eV_per_atom": -0.289, "structure_is_from": "the Materials Project"}, {"formula": "KCd4As3", "space_group": "R-3m", "share_of_atoms": 0.333, "formation_energy_eV_per_atom": -0.335, "structure_is_from": "the Materials Project"}], "energy_above_that_mixture_meV_per_atom": -6}, "notes_on_the_results": {"notes": ["With a gap as narrow as this crystal's, r²SCAN+rVV10 can put the wrong valley lowest, as it does in Ge.", "Through its 3 As and 1 P, Cd1 shares edges with 6 Cd, and corners with 12 Cd (Cd–As–Cd 103 to 180°). Through its 1 As and 3 P, Cd2 shares edges with 3 Cd, and corners with 10 Cd (Cd–P/As–Cd 115 to 180°). That count leaves out K.", "The relaxed crystal is itself among the listed phases, one from OQMD.", "No moments survive from a start with parallel spins.", "The band gap is direct, at Γ.", "In r²SCAN+rVV10, a gap as narrow as this crystal's is often half the real one, or less."], "on_the_method": {"known_error": "On compounds with a large volume per atom in our tests, it missed measured formation enthalpies by 0.06 eV per atom and volumes by 1.7% on average. Its competing phases and elements may have used any of our builds. Put on one zero, their energies agreed within 0.13 meV per atom in nine of ten, but about one magnetic run in fifty ended in another state."}}, "run_times": {"relaxation_and_ground_state": ["The learned potential PET-MAD, first guess at the structure, which DFT may not use (8 atoms): 15 s on 4 vCPUs (Intel Xeon).", "r²SCAN+rVV10 single point, 5 runs (8 atoms): from 6 s (100 k-points, light settings) to 18 s (64 k-points, spin-polarised) on 4 vCPUs, summing to 57 s.", "r²SCAN+rVV10 relaxation (8 atoms, 100 k-points, 5 steps): 13 s on 4 vCPUs (Intel Xeon).", "r²SCAN+rVV10 single point with band energies (8 atoms, 121 k-points, bands at 88 k-points): 6 s on 16 vCPUs (AMD EPYC).", "r²SCAN+rVV10 single point with band energies (8 atoms, 121 k-points, bands at 3 k-points): 6 s on 4 vCPUs (AMD EPYC).", "Together these used 7.7 vCPU-minutes."]}}